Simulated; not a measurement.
{"formula": "ScP", "space_group": "Fm-3m", "property": "optical response and colour of a metal", "method": {"name": "r²SCAN", "program": "dft", "known_error": "In our tests on 21 metals, its reflectance near 633 nm missed the measured one by 4 percentage points in the median, but by 19 to 28 in copper, TiN and AuAl₂, and in an earlier test by 38 in VN."}, "notes": ["The spectrum is that of independent particles, without local fields or spin–orbit coupling. The free electrons' damping isn't calculated, but taken as 0.1 eV. The transitions between bands are smeared by 0.1 eV, and their lifetimes, which would smooth peaks and dips, are left out.", "A reflectance is a flat surface's at normal incidence, and the colour is that of its mirror reflection in daylight. They and ε are means over polarisations. The film is free-standing and has that mean ε, and the sunlight is AM1.5G. The sphere is far smaller than the wavelength, and a value for a range is a mean over photon energy.", "The lowest plasmon is taken as the first energy at which ε₁ rises through zero with an ε₂ under 2, or under 5 if that zero is sharp. The strongest peak of energy loss can lie far higher."], "values": {"unscreened_plasma_energy_of_free_electrons_eV": 2.71, "lowest_plasmon_eV": 0.64, "interband_onset_eV": null, "width_of_clear_window_above_plasmon_eV": 0.26, "reflectance_percent": {"450 nm": 39, "550 nm": 41, "633 nm": 42, "650 nm": 42}, "permittivity_at_633_nm": {"ε1": 7.9, "ε2": 14}, "interband_ε2": {"0.5 eV": 2.3, "0.75 eV": 0.43, "1 eV": 4.0, "1.25 eV": 16, "1.5 eV": 16, "2 eV": 14, "3 eV": 12, "5 eV": 11}, "colour_CIELAB": {"L*": 70, "a*": 0, "b*": 2, "C*": 2}, "sunlight_absorbed_by_an_opaque_piece_percent": 58, "daylight_through_a_10_nm_film_percent": 33, "absorption_of_a_small_sphere_in_water_um2_per_um3": {"400 to 700 nm": 13, "700 to 1350 nm": 3.9}, "mean_interband_ε2_from_800_to_2500_nm": 7.7}, "structure": {"cell": {"a": 5.318}, "sites": [["Sc", "4a", 0, 0, 0], ["P", "4b", 0.5, 0.5, 0.5]], "relaxed_in": "r²SCAN", "starting_structure": "a measured one from the Crystallography Open Database"}, "ground_state": {"method": "r²SCAN", "program": "dft", "energy_above_hull_meV_per_atom": 0, "magnetic_order": "none"}, "notes_on_the_results": {"notes": ["With the transitions between bands, the lowest plasmon lies at 0.64 eV, where the mean ε₁ rises through zero and ε₂, with the free electrons' part, is 3.5. With such a loss a zero counts only if its width is under a fifth of its energy, and this one's is 0.10 eV, which depends on the assumed damping.", "Up to 8 eV, the mean ε₂ of the transitions between bands has local peaks of 16 at 1.4 eV and 7.7 at 7.4 eV. It is already over 1 at 0.3 eV, the lowest energy that is looked at, so no onset is given. But it falls under 1 higher up. Counting only energies below 5 eV, it stays there longest from 0.63 eV, and that stretch ends at 0.90 eV. It stays under 1 from the plasmon up to 0.90 eV, which is a clear window of 0.26 eV.", "Between 0.5 and 5 eV, a small sphere of it in water absorbs with its most prominent peak at 0.61 eV, where its cross-section for each volume is 14 μm² per μm³ and ε is −2.4 + 4.2i. By 5 eV that cross-section has risen further, to 45. The sphere's plasmon needs ε₁ near −3.5 and a small ε₂."]}, "run_times": {"this_property": ["r²SCAN single point with independent-particle optics (2 atoms, 12×12×12 k-mesh, 17 empty bands): 6 s on 4 vCPUs (AMD EPYC)."]}}